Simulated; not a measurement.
{"title": "Co-reactant's ligand exchange, on amorphous SiO₂ with 4.1 OH per nm²: first AlCl₃ monomer binds at O–H and loses Cl as HCl; then the grafted group loses Cl as HCl to another O–H; and in this step H₂O replaces the grafted group's Cl with OH, releasing HCl", "sort": "co-reactant's ligand exchange", "process": "Steps of this sort occur in a co-reactant's half-cycle of atomic layer deposition. These molecules and this surface are one of many combinations that were calculated for comparison, and need not be a working process.", "equation": "(O)₂AlCl* + H₂O → (O)₂Al(OH)* + HCl", "notation": "A star marks what is bound to the surface. The atoms before a grafted atom count the surface's hydrogens that its ligands have taken, and it may be bonded to more.", "surface": "amorphous SiO₂ with 4.1 OH per nm², carrying the product of O–H* + AlCl₃ → O–AlCl₂* + HCl, and then of O–H* + O–AlCl₂* → (O)₂AlCl* + HCl. Its Al atom is bonded to two O and one OH of the face's own", "molecules": ["AlCl₃, aluminium trichloride", "H₂O, water", "HCl, hydrogen chloride"], "series": [{"series": "on several surfaces: first AlCl₃ monomer binds at X–H and loses Cl as HCl; then the grafted group loses Cl as HCl to another X–H; and in this step H₂O replaces the grafted group's Cl with OH, releasing HCl", "what_changes": "the surface", "here": "amorphous SiO₂ with 4.1 OH per nm²"}, {"series": "on amorphous SiO₂ with 4.1 OH per nm²: first MCl₃ binds at O–H and loses Cl as HCl; then the grafted group loses Cl as HCl to another O–H; and in this step H₂O replaces the grafted group's Cl with OH, releasing HCl", "what_changes": "the central atom M", "here": "Al"}, {"series": "on amorphous SiO₂ with 4.1 OH per nm²: first AlL₃ binds at O–H and loses L as HL; then the grafted group loses L as HL to another O–H; and in this step H₂O replaces the grafted group's L with OH, releasing HL", "what_changes": "the ligand L", "here": "Cl"}], "method": {"slab": "The slab was cut from a glass that the learned potential PET-MAD-S 1.6 quenched from the melt, and that r²SCAN+rVV10 relaxed to zero stress. Its lower part is held, and the cut bonds there are capped with H or OH. That potential chose which silanols to condense, and annealed the top, and r²SCAN+rVV10 then chose among several forms. This is one patch of 1.5 nm² of one glass, whose sites differ from each other and from other patches'. It has strained small rings, and hollows about 5 Å deep. The first exchange was kept to silanols with another Si's within 3.2 Å, so that a second is in reach. For this record DFT relaxed all but the 34 held atoms of the slab's 101 (AlSi₂₉H₁₀O₆₀Cl), in a periodic cell of 12.05 by 12.04 Å at 91° (1.45 nm²) that is 25 Å high. Any DFT that went into making the slab beforehand, as for its lattice constants, was done in our DFT code, another plane-wave PAW code.", "dft": "Plane-wave PAW DFT in VASP 6.6.1, with a cutoff of 500 eV, the Γ point alone, Gaussian smearing of 0.01 eV and a dipole correction. Each gas is one molecule in a box, at the same cutoff. The PAW datasets are VASP's Al, Cl_h, H_GW, O_GW_new and Si, whose projectors are applied in real space on slabs. Structures were converged on r²SCAN+rVV10's own forces, to 0.03 eV/Å unless a doubt says otherwise, by our optimiser, in which a learned potential only chooses the next point. Each energy is then a single point from a fresh start, with its total moment held at a whole number. Where a closed shell on a slab had orbitals that polarise easily, or a narrow gap, a start with opposed moments was tried too, and a triplet if that won, if the gap was narrow or, in r²SCAN+rVV10, if one atom had filled and empty levels close together. A molecule with a small gap was tried at other total moments. Other methods began from r²SCAN+rVV10's moments, and on a slab kept an open shell's total. The lowest state is given, and that search can miss a lower one. The values in HSE06-D3(BJ), rev-vdW-DF2 and RPBE are such single points on r²SCAN+rVV10's structures, and not those methods' own minima or saddles. RPBE has no dispersion term, so can put a state that dispersion binds, as it does a large adsorbed molecule, far too high. Short launches in RPBE start each run, seed its spins, and print the charges of r²SCAN+rVV10's orbitals, which they then hold still. Their energies and forces, of which VASP can warn, aren't used.", "search": "Paths were searched with the potential PET-MAD (PET-MAD-S 1.6, learned from r²SCAN without spin), with D3(BJ) added. From 4 choices of reacting atoms it relaxed 208 poses with the bonds half made, tried to climb from 35 of them to saddles, and drove the bonds from 20 other starts, and found 10 paths, repeats included. The choices were of these sorts: at the grafted Al, with the molecule's hydrogen going straight to the Cl; at the grafted Al, with the molecule's proton passed on by an OH bonded to one Si; at the grafted Al, with the molecule's proton passed on by an OH bonded to one Al and one Si. A second learned potential made 154 further searches for saddles and relaxed 200 poses of the adsorbed gas. 3 of the lowest paths were then tried in DFT. The record gives one that runs downhill from the gas if there is one, and otherwise the lowest, preferring those without side reactions. A lower path, or another reaction altogether, may exist. Any barrier between the gas and the path's start wasn't searched for in DFT.", "clusters": "A value “on a cluster” is the slab's in HSE06-D3(BJ), plus the named method's less HSE06-D3(BJ)'s on H8AlClO4Si, which is cut from each structure around the reacting atoms, with H on its 5 cut bonds. A gas is its own cluster. Those runs are PySCF's, all-electron and scalar-relativistic (X2C), with density fitting and no counterpoise correction. The functionals are in x2c-TZVPPall with added diffuse functions, and the VV10 and rVV10 terms are evaluated on densities that were converged without them. CCSD(T) is on restricted Hartree–Fock orbitals in x2c-TZVPPall, with a frozen core, and without the empty natural orbitals that MP2 and HSE06 hardly fill. MP2 adds those orbitals and the step to x2c-QZVPPall with diffuse functions, without extrapolating. Whatever the cluster leaves out, such as most of a molecule's binding by dispersion, stays the hybrid's. As a test of the cut, the change from r²SCAN+rVV10 to HSE06-D3(BJ) in the reaction energy differs by 0.00 eV between cluster and slab, or 0% of that value. In six other cases, ωB97M-V's values on a cluster lay a mean 0.07 eV (6%) from its values on the whole slab in our DFT code, mostly binding more, and 0.19 eV (25%) for one adsorption.", "zero_point_terms": "They are harmonic, from the vibrations of 10 atoms at and around the reacting bonds, with all the others held. Each is for r²SCAN+rVV10's own states, and needn't suit a method whose value is between others. DFT's are from central differences of 0.03 Å, which soften the turning of an X–H, so that a free H₂'s or HF's reads up to about 200i cm⁻¹. "}, "known_errors": ["This sort of step missed our check against measurements. Against 4 measured apparent activation energies, of silanes with silica's OH and of water with Al–CH₃, with zero-point terms added, r²SCAN+rVV10 was off by 0.27 eV on average (31% of their mean size), and too low in 2. On the same structures the error was 0.26 eV (30%) in HSE06-D3(BJ), 0.28 eV (33%) in rev-vdW-DF2, 0.48 eV (56%) in RPBE. Of 5 differences over 0.3 eV between those cases, r²SCAN+rVV10 had the right sign in 3, and was off by 0.45 eV (55%) on average. One reference was measured in supercritical CO₂, and one is our slope through two measured rates. No barrier of a metal precursor, or on a nitride, was checked. As a rough test of energies, one molecule's ligand exchanges in r²SCAN+rVV10 released this share of a whole cycle's measured heat, which includes the film's condensation: 72% for Al₂O₃. These checks, and any counts of repeated searches, are from calculations in our DFT code, another code. On our DFT code's structures for 81 cases, VASP's barriers and energies differed from that code's by a mean 0.016 eV in r²SCAN+rVV10 (1.4% of their mean size), by 0.009 eV or less in HSE06-D3(BJ) and RPBE (under 1%), and by 0.031 eV in rev-vdW-DF2 (3%). In the 38 quickest of 64 cases that were repeated whole, r²SCAN+rVV10's values differed by a median 0.013 eV (1%). But three of those searches ended with another path or site, and had values up to fourfold, or 1.5 eV, apart.", "In 97 random steps of this kind, searched with one potential, a second search with twice the tries found a path more than 0.1 eV lower, or one with no barrier, in 16, where barriers averaged 0.9 eV. Three slower ones hadn't ended, and neither search can find a mechanism that wasn't among its routes.", "In our DFT code, a finer k-mesh moved barriers and reaction energies by under 0.01 eV on average (under 1%), and by 0.17 eV at most.", "Energies are electronic ones, extrapolated to no smearing, with no zero-point, thermal or entropy terms and no spin–orbit coupling. They hold for this slab and coverage, and the slab's size wasn't varied for this case."], "doubts": ["Some of these results are doubtful; see the notes after them."], "reacting_bonds": {"site_and_mechanism": "at the grafted Al, with the molecule's proton passed on by an OH bonded to one Al and one Si", "bonds_to_form": ["Al100–O102", "H103–O92", "H93–Cl101"], "bonds_to_break": ["O102–H103", "O92–H93"], "bonds_free_to_break_or_stay": ["Al100–Cl101"]}, "outcome": "No saddle was found. The path rose to a shallow minimum 1.71 eV above its start. So as far as it was followed, the step needs only the rise to the products apart. The rest of the way to the gas wasn't calculated.", "values": [{"quantity": "rise with no saddle", "definition": "The energy of the products apart less that of the path's start. r²SCAN+rVV10 found no saddle on the way. The other methods didn't test for one.", "eV": {"r²SCAN+rVV10": 1.93, "CCSD(T) on a cluster": 1.79, "HSE06-D3(BJ)": 1.86, "rev-vdW-DF2": 1.74, "RPBE": 0.94, "ωB97M-V on a cluster": 1.83}, "agreement": "The slab's 3 methods with dispersion span 0.19 eV, or 10% of r²SCAN+rVV10's value.", "zero_point_term_to_add_eV": {"r²SCAN+rVV10": -0.18}}, {"quantity": "largest rise", "definition": "Each method's own largest rise from one state to a later one, between the reactants and the products, among the states that it calculated. In r²SCAN+rVV10 it's from the path's start to the products apart.", "eV": {"r²SCAN+rVV10": 1.93, "CCSD(T) on a cluster": 1.79, "HSE06-D3(BJ)": 1.86, "rev-vdW-DF2": 1.74, "RPBE": 1.0, "ωB97M-V on a cluster": 1.83}, "agreement": "The slab's 3 methods with dispersion span 0.19 eV, or 10% of r²SCAN+rVV10's value.", "zero_point_term_to_add_eV": {"r²SCAN+rVV10": -0.18}}, {"quantity": "adsorption energy", "definition": "The energy of the path's start less that of the reactants apart. It's negative where the gas binds. The value includes a change of the surface's own, in which O92–Al100 parted. Only places near the reacting sites were searched.", "eV": {"r²SCAN+rVV10": -1.44, "CCSD(T) on a cluster": -1.28, "HSE06-D3(BJ)": -1.35, "rev-vdW-DF2": -1.28, "RPBE": -0.52, "ωB97M-V on a cluster": -1.32}, "agreement": "The slab's 3 methods with dispersion agree on the sign, and span 0.16 eV, or 11% of r²SCAN+rVV10's value. RPBE, without dispersion, has the same sign as r²SCAN+rVV10.", "zero_point_term_to_add_eV": {"r²SCAN+rVV10": 0.13}}, {"quantity": "reaction energy", "definition": "The energy of the products apart less that of the reactants apart. It's negative where the step releases energy. The surface after was relaxed from this path's end, and may not be in its lowest form.", "eV": {"r²SCAN+rVV10": 0.49, "CCSD(T) on a cluster": 0.51, "HSE06-D3(BJ)": 0.5, "rev-vdW-DF2": 0.46, "RPBE": 0.41, "ωB97M-V on a cluster": 0.51}, "agreement": "The slab's 3 methods with dispersion agree on the sign, and span 0.04 eV, or 8% of r²SCAN+rVV10's value. RPBE, without dispersion, has the same sign as r²SCAN+rVV10.", "zero_point_term_to_add_eV": {"r²SCAN+rVV10": -0.05}}, {"quantity": "reaction energy to the lowest product found", "definition": "The same equation's energy, to the lowest product of a separate search over sites and conformers, which a learned potential proposed and DFT relaxed. No path to that product was calculated. This case's series take this value. Its route or site, before it relaxed: at the grafted Al, with the molecule's hydrogen going straight to the Cl. In it Al100 is bonded to O99, O95, O102 and O92; O102 is bonded to H104 and Al100.", "eV": {"r²SCAN+rVV10": 0.22, "HSE06-D3(BJ)": 0.32, "rev-vdW-DF2": 0.22, "RPBE": 0.31}, "agreement": "The slab's 3 methods with dispersion agree on the sign, and span 0.10 eV, or 45% of r²SCAN+rVV10's value. RPBE, without dispersion, has the same sign as r²SCAN+rVV10."}, {"quantity": "reaction energy before anything leaves", "definition": "The energy of the path's end less that of the reactants apart.", "eV": {"r²SCAN+rVV10": 0.26, "CCSD(T) on a cluster": 0.25, "HSE06-D3(BJ)": 0.24, "rev-vdW-DF2": 0.23, "RPBE": 0.48, "ωB97M-V on a cluster": 0.25}, "agreement": "The slab's 3 methods with dispersion agree on the sign, and span 0.03 eV, or 12% of r²SCAN+rVV10's value. RPBE, without dispersion, has the same sign as r²SCAN+rVV10.", "zero_point_term_to_add_eV": {"r²SCAN+rVV10": -0.03}}, {"quantity": "desorption energy of what leaves", "definition": "The energy of the products apart less that of the path's end. It includes the surface's relaxation afterwards, and no barrier to it was searched for.", "eV": {"r²SCAN+rVV10": 0.23, "CCSD(T) on a cluster": 0.26, "HSE06-D3(BJ)": 0.27, "rev-vdW-DF2": 0.23, "RPBE": -0.06, "ωB97M-V on a cluster": 0.26}, "agreement": "The slab's 3 methods with dispersion agree on the sign, and span 0.04 eV, or 17% of r²SCAN+rVV10's value. RPBE, without dispersion, has the opposite sign to r²SCAN+rVV10.", "zero_point_term_to_add_eV": {"r²SCAN+rVV10": -0.02}}], "notes": ["HSE06-D3(BJ)'s exact exchange is on VASP's coarser grid (PRECFOCK = Fast). "], "states": {"about": "All of these are r²SCAN+rVV10's, unless a key names another method. An atom's number is its place in the cell, and a bonded neighbour is any atom within about 1.3 times the sum of the covalent radii, which at a saddle can be a mere contact. Energies count from the surface before the step, with any arriving gas far away. Stiff vibrations are the harmonic ones above 1300 cm⁻¹, of the atoms around the reacting bonds alone. A slab's gap and edges are those of the whole thin slab at its k-points, surface states and underside included, so they aren't the material's own. Where a molecule has no bound empty level, its LUMO is a state of its box. The dipole is the whole cell's, and is positive where its positive end is on top. Bader's charges are from VASP's smooth valence density, in basins that critic2 found, and in tests lay up to 0.23 e from those of our DFT code (about 6% of Si's, and 10% of H's). ", "in_order": [{"state": "the surface before the step", "is": "a minimum", "lengths_Å": {"H93–Cl101": 2.55, "O92–H93": 0.97, "Al100–Cl101": 2.11}, "stiff_vibrations_per_cm": [3663], "bonded_neighbours_Å": {"O92": "H93 0.97, Si71 1.72, Al100 1.98", "H93": "O92 0.97", "Al100": "O99 1.73, O95 1.75, O92 1.98, Cl101 2.11", "Cl101": "Al100 2.11"}, "bader_charges_e": {"O92": -1.52, "H93": 0.69, "Al100": 2.47, "Cl101": -0.8}, "gap_eV": {"r²SCAN+rVV10": 5.85, "HSE06-D3(BJ)": 6.75}, "band_edges_from_the_vacuum_eV": {"r²SCAN+rVV10": {"highest_filled": -8.22, "lowest_empty": -2.37}, "HSE06-D3(BJ)": {"highest_filled": -8.94, "lowest_empty": -2.19}}, "dipole_e_Å": -0.81}, {"state": "the arriving gas", "is": "a molecule of H₂O", "lengths_Å": {"O102–H103": 0.96}, "stiff_vibrations_per_cm": [1629, 3778, 3882], "bonded_neighbours_Å": {"O102": "H103 0.96, H104 0.96", "H103": "O102 0.96"}, "bader_charges_e": {"O102": -1.25, "H103": 0.62}, "homo_lumo_gap_eV": {"r²SCAN+rVV10": 7.19, "HSE06-D3(BJ)": 7.95}}, {"state": "the path's start", "is": "a minimum", "energy_eV": -1.44, "lengths_Å": {"Al100–O102": 1.84, "H103–O92": 1.69, "H93–Cl101": 2.28, "O102–H103": 1.0, "O92–H93": 0.97, "Al100–Cl101": 2.15}, "stiff_vibrations_per_cm": [1704, 3010, 3148, 3628], "bonded_neighbours_Å": {"O92": "H93 0.97, Si71 1.64", "H93": "O92 0.97", "Al100": "O99 1.72, O95 1.76, O102 1.84, Cl101 2.15", "Cl101": "Al100 2.15", "O102": "H103 1.00, H104 1.01, Al100 1.84", "H103": "O102 1.00"}, "bader_charges_e": {"O92": -1.48, "H93": 0.68, "Al100": 2.47, "Cl101": -0.79, "O102": -1.44, "H103": 0.71, "sum over the atoms from the gas": -0.03}, "gap_eV": {"r²SCAN+rVV10": 5.99, "HSE06-D3(BJ)": 6.95}, "dipole_e_Å": -0.49, "other_bonds_since_the_reactants": "O92–Al100 parted"}, {"state": "the path's end", "is": "a minimum", "energy_eV": 0.26, "lengths_Å": {"Al100–O102": 1.69, "H103–O92": 0.98, "H93–Cl101": 1.28, "O102–H103": 1.82, "O92–H93": 5.06, "Al100–Cl101": 5.58}, "stiff_vibrations_per_cm": [2915, 3525, 3725], "bonded_neighbours_Å": {"O92": "H103 0.98, Si71 1.61", "H93": "Cl101 1.28", "Al100": "O102 1.69, O99 1.69, O95 1.70", "Cl101": "H93 1.28", "O102": "H104 0.97, Al100 1.69", "H103": "O92 0.98"}, "bader_charges_e": {"O92": -1.49, "H93": 0.32, "Al100": 2.46, "Cl101": -0.31, "O102": -1.45, "H103": 0.68}, "gap_eV": {"r²SCAN+rVV10": 5.97, "HSE06-D3(BJ)": 6.94}, "dipole_e_Å": -0.61, "other_bonds_since_the_reactants": "O92–Al100 parted"}, {"state": "the surface after the step", "is": "a minimum", "lengths_Å": {"Al100–O102": 1.69, "H103–O92": 0.97, "O102–H103": 1.82}, "stiff_vibrations_per_cm": [3535, 3740], "bonded_neighbours_Å": {"O92": "H103 0.97, Si71 1.61", "Al100": "O102 1.69, O99 1.69, O95 1.70", "O102": "H104 0.97, Al100 1.69", "H103": "O92 0.97"}, "bader_charges_e": {"O92": -1.51, "Al100": 2.46, "O102": -1.45, "H103": 0.7}, "gap_eV": {"r²SCAN+rVV10": 6.08, "HSE06-D3(BJ)": 7.2}, "band_edges_from_the_vacuum_eV": {"r²SCAN+rVV10": {"highest_filled": -8.3, "lowest_empty": -2.22}, "HSE06-D3(BJ)": {"highest_filled": -9.23, "lowest_empty": -2.03}}, "dipole_e_Å": -0.5, "other_bonds_since_the_reactants": "O92–Al100 parted"}, {"state": "the leaving gas", "is": "a molecule of HCl", "lengths_Å": {"H93–Cl101": 1.28}, "stiff_vibrations_per_cm": [2970], "bonded_neighbours_Å": {"H93": "Cl101 1.28", "Cl101": "H93 1.28"}, "bader_charges_e": {"H93": 0.29, "Cl101": -0.29}, "homo_lumo_gap_eV": {"r²SCAN+rVV10": 7.8, "HSE06-D3(BJ)": 8.31}}]}, "structures": {"about": "Positions in Å of the reacting groups and the atoms that hold them, with the vacuum along +z. The slab is periodic in its plane, so two bonded atoms may be printed a cell apart. The minima and saddles are r²SCAN+rVV10's.", "the path's start": "Si71 10.26 0.54 14.43; O92 11.07 0.66 15.85; H93 11.99 0.96 15.77; O95 9.63 4.31 14.50; O99 11.44 5.60 16.08; Al100 10.97 4.01 15.60; Cl101 12.84 3.01 15.26; O102 10.13 2.92 16.83; H103 10.46 1.98 16.71; H104 9.14 2.89 16.69", "the path's end": "Si71 10.29 0.65 14.49; O92 11.26 0.66 15.77; H93 15.47 2.84 14.01; O95 9.23 4.28 14.71; O99 11.56 5.27 15.83; Al100 10.43 4.01 15.89; Cl101 15.92 3.46 15.03; O102 10.28 2.83 17.09; H103 11.04 1.30 16.47; H104 9.37 2.53 17.22"}, "notes_on_the_results": {"doubts": ["Another proposed path, which might be lower, came to nothing in DFT. It reacted in another way first."]}, "run_times": ["search for the lowest product with the learned potential PET-MAD and D3(BJ), 3 runs (103 to 105 atoms): 483 to 814 s each on 16 vCPUs (AMD EPYC).", "first guesses at the step's saddles with the learned potential PET-MAD and D3(BJ), 3 runs (103 to 105 atoms): 476 to 699 s each on 16 vCPUs (AMD EPYC).", "relaxations with a learned potential, and not DFT, 4 runs (101 to 104 atoms): 18 to 55 s each on one shared H100.", "checks of the proposed structures with the learned potential PET-MAD and D3(BJ), 4 runs (103 to 105 atoms): 54 to 300 s each on 8 vCPUs (AMD EPYC, Intel Xeon).", "search for the step's paths with the learned potential PET-MAD and D3(BJ) (104 atoms): 8,899 s on 16 vCPUs (AMD EPYC).", "searches for saddles and their ends with a learned potential, and not DFT, 3 runs (104 atoms): 16 to 576 s each on one shared H100.", "single points of a molecule or a capped cluster in HSE06-D3(BJ), ωB97M-V, r²SCAN+rVV10, in a triple-zeta basis, in PySCF, 6 runs (2 to 15 atoms): 9 to 110 s each on 8 vCPUs (AMD EPYC).", "CCSD(T) of a molecule or a capped cluster in a triple-zeta basis, with MP2 in a quadruple-zeta one, in PySCF, 4 runs (2 to 13 atoms): 8 to 123 s each on 8 vCPUs (AMD EPYC).", "CCSD(T) of a molecule or a capped cluster in a triple-zeta basis, with MP2 in a quadruple-zeta one, in PySCF, 2 runs (15 atoms): 194 to 232 s each on 16 vCPUs (AMD EPYC, Intel Xeon)."]}